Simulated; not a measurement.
{"formula": "PtGeS4", "space_group": "C2/m", "property": "infrared spectrum", "method": {"name": "r²SCAN+rVV10, from the harmonic vibrations at Γ and the Born charges, with the response to a field in r²SCAN", "program": "dft", "known_error": "In our tests of r²SCAN on 200 measured infrared and Raman lines of 41 crystals, half of the frequencies were within 1.6% and nine in ten within 7%, soft ones worst, but no intensity was compared with a measurement."}, "notes": ["By symmetry, the optical modes are 4Ag + 2Bg, seen in Raman spectra alone; and 3Au + 6Bu, seen in infrared spectra alone.", "Only a few kinds of bond are examined in naming a mode's motion, so it may also stretch others.", "The lines are at their harmonic, transverse frequencies. Stability away from Γ wasn't calculated. Intensities are areas, averaged over directions and for a mole of the formula as it's written. A relative one has the largest as 100, and is null where symmetry forbids the line. Brackets give the direction of the field that is absorbed. Only the main shares of the kinetic energy are given.", "The values leave out spin–orbit coupling.", "The remaining notes are on the crystal's structure and ground state.", "The gap in r²SCAN+rVV10 is typically 20 to 30% too narrow, by our tests."], "caution": "Some of these results are doubtful; see the notes after them.", "values": {"infrared_active_lines": 9, "strongest_line_cm-1": 275, "its_intensity_km_per_mol": 358, "total_intensity_km_per_mol": 1455, "highest_polar_longitudinal_frequency_cm-1": 354, "lines": [{"frequency_cm-1": 131, "symmetry": "Au (∥ b)", "relative_intensity": 43, "raman_active": false, "kinetic_energy": "Ge 66%, Pt 23%"}, {"frequency_cm-1": 132, "symmetry": "Bu (⊥ b)", "relative_intensity": 2, "raman_active": false, "kinetic_energy": "Ge 47%, Pt 30%, S 23%"}, {"frequency_cm-1": 206, "symmetry": "Bg", "relative_intensity": null, "raman_active": true, "kinetic_energy": "S 100%", "motion": "stretches Ge–S"}, {"frequency_cm-1": 215, "symmetry": "Bu (⊥ b)", "relative_intensity": 78, "raman_active": false, "kinetic_energy": "Ge 63%, Pt 20%, S 17%"}, {"frequency_cm-1": 237, "symmetry": "Au (∥ b)", "relative_intensity": 84, "raman_active": false, "kinetic_energy": "S 79%, Ge 16%", "motion": "stretches Ge–S"}, {"frequency_cm-1": 264, "symmetry": "Ag", "relative_intensity": null, "raman_active": true, "kinetic_energy": "S 100%", "motion": "stretches Ge–S"}, {"frequency_cm-1": 275, "symmetry": "Bu (⊥ b)", "relative_intensity": 100, "raman_active": false, "kinetic_energy": "S 68%, Pt 27%", "motion": "stretches Pt–S"}, {"frequency_cm-1": 306, "symmetry": "Bg", "relative_intensity": null, "raman_active": true, "kinetic_energy": "S 100%", "motion": "stretches Pt–S"}, {"frequency_cm-1": 315, "symmetry": "Ag", "relative_intensity": null, "raman_active": true, "kinetic_energy": "S 100%", "motion": "stretches Pt–S"}, {"frequency_cm-1": 317, "symmetry": "Au (∥ b)", "relative_intensity": 61, "raman_active": false, "kinetic_energy": "S 77%, Pt 23%", "motion": "stretches Pt–S"}, {"frequency_cm-1": 318, "symmetry": "Bu (⊥ b)", "relative_intensity": 23, "raman_active": false, "kinetic_energy": "S 72%, Ge 22%", "motion": "stretches Ge–S"}, {"frequency_cm-1": 330, "symmetry": "Ag", "relative_intensity": null, "raman_active": true, "kinetic_energy": "S 100%", "motion": "stretches Ge–S"}, {"frequency_cm-1": 341, "symmetry": "Bu (⊥ b)", "relative_intensity": 12, "raman_active": false, "kinetic_energy": "S 85%", "motion": "stretches Ge–S"}, {"frequency_cm-1": 353, "symmetry": "Bu (⊥ b)", "relative_intensity": 3, "raman_active": false, "kinetic_energy": "S 70%, Pt 19%", "motion": "stretches Pt–S"}, {"frequency_cm-1": 368, "symmetry": "Ag", "relative_intensity": null, "raman_active": true, "kinetic_energy": "S 100%", "motion": "stretches Pt–S"}]}, "structure": {"cell": {"a": 11.443, "b": 3.477, "c": 5.988, "beta": 100.33}, "sites": [["Pt", "2a", 0, 0, 0], ["Ge", "2d", 0, 0.5, 0.5], ["S", "4i", 0.1191, 0, 0.3687], ["S", "4i", 0.3859, 0, 0.1257]], "relaxed_in": "r²SCAN+rVV10", "starting_structure": "a calculated one from the Alexandria database"}, "ground_state": {"method": "r²SCAN+rVV10", "program": "dft", "energy_above_hull_meV_per_atom": 12, "magnetic_order": "none"}, "notes_on_the_results": {"notes": ["The second strongest line, at 237 cm⁻¹, is 84% as strong as the strongest, so a small error could make them change places.", "The Born charges, as means over directions and each element's atoms, are 0.75 for Pt, 3.80 for Ge and −1.14 for S. A line's dipole needn't follow from the mean Born charges, since their principal values run from −0.42 to 2.14 for Pt, from 1.25 to 5.46 for Ge and from −2.17 to 0.14 for S."]}, "run_times": {"this_property": ["r²SCAN+rVV10 finite-difference Γ-point phonons with their ground state (6 atoms, 128 k-points): 23 s on 16 vCPUs (AMD EPYC).", "r²SCAN DFPT permittivity and Born charges with their ground state (6 atoms, 128 k-points, further k-points of its own for the field's response): 17 s on 16 vCPUs (AMD EPYC).", "Together these used 11 vCPU-minutes."]}}